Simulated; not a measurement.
{"formula": "MgZnS2", "space_group": "P3m1", "property": "orbital make-up of the electronic states", "method": {"name": "r²SCAN, with Löwdin's projections of the states", "program": "our DFT code", "known_error": "In our tests on 61 crystals, our DFT code and VASP agreed within 0.05 eV on a centre and 1 point on a share nine times in ten, but another choice of orbitals often changes a share by 10 to 60% of itself, and typically moves a centre by 0.1 eV, or by 0.3 for an early metal's d and 0.7 for a metal's p."}, "notes": ["Our DFT code projects the states on free atoms' orbitals, made orthogonal by Löwdin's method, and our own script averages over energy, so counts and shares are approximate.", "A shell's centre is the mean energy of the middle 80% of its filled states, over all its element's atoms, and its marks are the means around their 10% and 90% points. Its count includes its share of the bonds, so a formally empty shell has one too.", "In our tests against measurement (in arXiv:1505.05245 and arXiv:2007.11150), r²SCAN put the d states of Zn and Cd 1.6 to 3.2 eV too high.", "Energies are from the valence-band top, and states are counted down to −17 eV. A shell may have gaps between its marks, so its centre is a mean and needn't be a level. Weight in a distant band can pull a mark far out, and the centre too.", "The shares of the highest filled and the lowest empty state are means over any states that are degenerate with them. Those within 0.3 eV can differ, since a flatter band nearby can outweigh that state.", "The remaining notes are on the crystal's structure and ground state.", "The gap in r²SCAN is typically 20 to 30% too narrow, by our tests."], "caution": "Some of these results are doubtful; see the notes after them.", "structure": {"cell": {"a": 3.91, "c": 6.384}, "sites": [["Mg", "1a", 0, 0, 0], ["Zn", "1b", "1/3", "2/3", 0.498], ["S", "1a", 0, 0, 0.6145], ["S", "1b", "1/3", "2/3", 0.132]], "relaxed_in": "r²SCAN", "starting_structure": "a calculated one from the Open Quantum Materials Database"}, "values": {"filled_shells": {"Zn 3d": {"electrons_per_atom": 10.0, "centre_eV": -5.68, "lower_mark_eV": -5.9, "upper_mark_eV": -5.0}, "S 3p": {"electrons_per_atom": 5.4, "centre_eV": -1.9, "lower_mark_eV": -4.2, "upper_mark_eV": -0.6}}, "shares_within_0.3_eV_of_the_valence_band_top_percent": {"S 3p": 91, "Zn 3d": 6, "the rest": 2}, "shares_within_0.3_eV_of_the_conduction_band_bottom_percent": {"S 3p": 8, "the rest": 92}, "shares_of_the_highest_filled_state_percent": {"S 3p": 92, "Zn 3d": 7, "the rest": 2}, "shares_of_the_lowest_empty_state_percent": {"S 3p": 3, "the rest": 97}}, "ground_state": {"method": "r²SCAN", "program": "our DFT code", "energy_above_hull_meV_per_atom": 32, "magnetic_order": "none"}, "notes_on_the_results": {"notes": ["The rest of the states lies in shells that aren't named, such as most elements' outer s, or in no orbital, as between the atoms. At the conduction-band bottom it is so large that the named shells are a poor description. Most metals' empty p shells aren't projected on, so their neighbours' counts and shares take in part of that weight."]}, "run_times": {"this_property": ["Our DFT code, r²SCAN single point with density of states (4 atoms, 256 k-points, 2,304-point k-mesh for the density of states): 17 s on 4 vCPUs (AMD EPYC)."]}}